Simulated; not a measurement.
{"formula": "BaMg(CO3)2", "space_group": "R-3m", "property": "refractive index and optical absorption", "method": {"name": "r²SCAN by independent particles, moved to HSE06's gap, without excitons, local fields, phonons or spin–orbit coupling", "program": "dft", "known_error": "In our tests on 54 crystals with direct gaps over 1.2 eV, it missed the refractive index measured below the gap by 3% on average, while Abbe numbers were about a quarter too high, and absorption near the edge was often only half the measured."}, "notes": ["Local fields, which are strong in a molecule or a molecular ion, would lower the index most along its bonds, and can halve the birefringence, though they hardly changed a carbonate's.", "The onsets share the error of HSE06's gap. In our tests on 19 crystals other than halides to which it gave over 6 eV, HSE06 missed the measured gap, mostly an edge of absorption, by 0.65 eV on average, and was usually too narrow.", "Coordinates of k are in the reciprocal axes of the conventional cell.", "The remaining notes are on the crystal's structure and ground state.", "The gap in r²SCAN is typically 20 to 30% too narrow, by our tests."], "structure": {"cell": {"a": 5.035, "c": 16.57}, "sites": [["Ba", "3a", 0, 0, 0], ["Mg", "3b", 0, 0, 0.5], ["C", "6c", 0, 0, 0.2404], ["O", "18h", 0.147, 0.853, 0.2426]], "relaxed_in": "r²SCAN", "starting_structure": "a calculated one from the Materials Project"}, "values": {"refractive_index_at_long_wavelengths": 1.65, "electronic_permittivity": 2.71, "refractive_index_at_589_nm": 1.66, "refractive_index_at_589_nm_by_polarisation": {"across c": 1.72, "along c": 1.54}, "birefringence_at_long_wavelengths": 0.165, "birefringence_at_589_nm": 0.173, "abbe_number": 69, "onset_of_direct_absorption_at_1_per_μm_eV": 7.38, "onset_above_band_gap_eV": 1.34, "onset_of_direct_absorption_at_10_per_μm_eV": 8.13, "direct_absorption_at_589_nm_per_μm": 0, "efficiency_of_an_ideal_solar_cell_0.5_μm_thick_by_direct_absorption_percent": 0.0}, "measured": ["Measured: refractive index 1.694 (at 589 nm, in the basal plane, 298 K, immersion).", "Measured: refractive index 1.519 (at 589 nm, along c, 298 K, immersion)."], "ground_state": {"method": "r²SCAN", "program": "dft", "energy_above_hull_meV_per_atom": 2, "magnetic_order": "none"}, "notes_on_the_results": {"notes": ["Every transition is moved up by 1.30 eV, which makes the least direct gap 6.15 eV, as in HSE06. The band gap in HSE06 is 6.04 eV, and without phonons nothing is absorbed between the two.", "The transition across r²SCAN's least direct gap, at the zone-boundary point k = (0, 0, 1.5), is forbidden or nearly so: its Kane energy 2|p|²/m is under 0.01 eV. The first transition at that point whose mean Kane energy is 1 eV or more lies 1.21 eV higher.", "Direct absorption that is under 1 per μm, but can still matter in a thick piece, begins at the least direct gap of 6.15 eV.", "Some polarisation reaches 1 per μm at 7.37 eV, and at 8.28 eV all of them do, a spread of 0.92 eV. By axis, it is first reached at 7.37 eV across c and 8.28 eV along c.", "Up to 13 eV, the mean ε₂, smoothed, has peaks of 4.4 at 9.6 eV and 2.4 at 12.0 eV."]}, "run_times": {"this_property": ["HSE06 single point (10 atoms, 50 k-points): 7 s on 16 vCPUs (AMD EPYC).", "r²SCAN single point with independent-particle optics, 2 runs (10 atoms, 196 k-points): 10 s (1 k-point for the optics, 24 empty bands) and 4.2 min (33 empty bands) on 4 vCPUs.", "Together these used 19 vCPU-minutes."]}}